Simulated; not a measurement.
{"formula": "BaSrIrGe", "space_group": "R3m", "property": "Bader charges", "method": {"name": "r²SCAN+rVV10, with Bader's analysis of the density", "program": "our DFT code", "known_error": "In our tests on over 100 crystals, our DFT code's and VASP's mean charges of an element differed by 0.01 e in the median, and by about 0.3 e at most, in perchlorates, where our DFT code's match a calculation with all the electrons."}, "notes": ["A Bader charge is not an oxidation state: in a salt it's usually smaller, and in an alloy it also counts how the atoms share the space.", "Our own script averages the atoms' charges, and gives any maximum of the density on a bond between two like atoms of a non-metal or metalloid to those atoms.", "Electrons between the atoms, as in an electride, count as an atom's unless the density has a maximum there.", "The values leave out spin–orbit coupling."], "structure": {"cell": {"a": 4.309, "c": 25.719}, "sites": [["Ba", "3a", 0, 0, 0], ["Sr", "3a", 0, 0, 0.1651], ["Ir", "3a", 0, 0, 0.7514], ["Ge", "3a", 0, 0, 0.4196]], "relaxed_in": "r²SCAN+rVV10", "starting_structure": "a calculated one from the Alexandria database"}, "values": {"mean_charges_e": {"Ba": 0.96, "Sr": 0.85, "Ir": -1.51, "Ge": -0.31}, "mean_basin_volumes_Å3": {"Ba": 40.4, "Sr": 42.5, "Ir": 32.1, "Ge": 22.9}}, "ground_state": {"method": "r²SCAN+rVV10", "program": "our DFT code", "energy_above_hull_meV_per_atom": 81, "magnetic_order": "none"}, "run_times": {"this_property": ["Our DFT code, r²SCAN+rVV10 single point with Bader charges (4 atoms, 1,728 k-points): 49 s on 4 vCPUs (Intel Xeon)."]}}